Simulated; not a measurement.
{"formula": "InAlP2", "space_group": "I-42d", "property": "point defect", "of": {"defect": "Mg on In's site"}, "method": {"name": "HSE06 supercell at one k-point, with the atoms held where r²SCAN left them after a search in PBEsol, and corrected for its size", "program": "VASP 6.6.1, with our DFT code for the band gap and the permittivities, and pydefect 0.10.1 for the correction", "known_error": "Only two deep acceptors' levels were checked, which were 0.06 and 0.13 eV deeper than measured."}, "notes": ["Charges from +1 to −1 were calculated, in a supercell of 48 atoms whose images lie 10.6 Å apart. There, at one mean-value k-point, away from Γ, VASP relaxed eight defect structures with PBEsol, and then, with r²SCAN, the best at each charge that the defect held. A relaxation stops, often at its first step in the second functional, once it is predicted to gain under 4 meV more in the first or 8 meV in the second, and that gain is counted. One that runs out of steps may have up to 50 meV left. The size correction (after Kumagai and Oba) uses a static permittivity of 10.9 to 11.1 by axis.", "Only the nearest neighbours are listed, so longer bonds may be left out.", "A shallow level's depth isn't the hybrid's own, since the model takes its mass and permittivity from the study in r²SCAN.", "The remaining notes are on the crystal's structure and ground state.", "The gap in r²SCAN is typically 20 to 30% too narrow, by our tests."], "caution": "Some of these results are doubtful; see the notes after them.", "structure": {"cell": {"a": 5.691, "c": 11.327}, "sites": [["In", "4a", 0, 0, 0], ["Al", "4b", 0, 0, 0.5], ["P", "8d", 0.2773, 0.25, 0.125]], "relaxed_in": "r²SCAN", "starting_structure": "a calculated one from the Alexandria database"}, "values": {"host_band_gap_eV": 2.36, "stable_charges": [0, -1], "transition_levels": [{"charges": "0/-1", "above_valence_band_eV": 0.05, "below_conduction_band_eV": 2.3, "kind": "shallow acceptor"}]}, "ground_state": {"method": "r²SCAN", "program": "our DFT code", "energy_above_hull_meV_per_atom": 0, "magnetic_order": "none"}, "notes_on_the_results": {"notes": ["VASP then ran HSE06 on two of the defect's structures and on the perfect cell, with the atoms held. Those are the states that were stable in r²SCAN or might become so, and the hybrid hasn't tested any other charge. The valence-band top is the perfect cell's highest level, moved by r²SCAN's step from its k-point to the true top, and the gap of 2.4 eV is HSE06's by our DFT code.", "As the Fermi level rises through the gap, the defect's charge goes from 0 to −1. (0/−1) is shallow: no deeper state of its hole was found, and a hydrogen-like model with a calculated band mass of 0.48 free-electron masses binds it by roughly 0.053 eV. No positive state was found to be stable in the gap.", "Counting from the valence-band top, the study from r²SCAN's energies, in the same gap, has (0/−1) shallow, about 0.053 eV from the valence-band top by a hydrogen-like model.", "At a charge of −1, it has 4 P at 2.53 Å, where In had 4 P at 2.55 Å.", "In HSE06 some of the charge is in a band at a charge of 0, so that state is left out.", "These further numbers aren't settled. A state at a charge of 0 isn't counted, since some of the charge is in a band. If it is counted, then by HSE06's own states, at 0 and −1, (0/−1) lies 0.19 eV above the valence-band top. The energy of so spread a hole depends on the cell. At its one k-point, the perfect crystal's highest filled level lies 0.15 eV below the valence-band top, and the hole gains up to 0.12 eV by exchange with itself."]}, "run_times": {"this_property": ["Our DFT code, r²SCAN single point (8 atoms, 75 k-points): 5 s on 4 vCPUs (AMD EPYC).", "Our DFT code, HSE06 single point with band energies (8 atoms, 75 k-points, bands at 3 k-points): 38 s on 16 vCPUs (AMD EPYC).", "Our DFT code, r²SCAN single point with band energies (8 atoms, 5×5×5 k-mesh, bands at 4 k-points): 6 s on 4 vCPUs (AMD EPYC).", "Our DFT code, r²SCAN DFPT Γ-point phonons, permittivity and Born charges with their ground state (8 atoms, 75 k-points, 7×7×7 k-mesh for the density and further k-points of its own for the field's response): 26 s on 16 vCPUs (AMD EPYC).", "pydefect, finite-size charge corrections, 8 runs: 1 to 2 s each on 4 vCPUs, summing to 15 s.", "Its runs, timed or not, include those on the perfect crystal, and the semilocal search for the defect's structures."]}}